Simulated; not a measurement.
{"formula": "YZr8", "space_group": "I4/mmm", "property": "orbital make-up of the electronic states", "method": {"name": "r²SCAN, with Löwdin's projections of the states", "program": "our DFT code", "known_error": "In our tests on 61 crystals, our DFT code and VASP agreed within 0.05 eV on a centre and 1 point on a share nine times in ten, but another choice of orbitals often changes a share by 10 to 60% of itself, and typically moves a centre by 0.1 eV, or by 0.3 for an early metal's d and 0.7 for a metal's p."}, "notes": ["Our DFT code projects the states on free atoms' orbitals, made orthogonal by Löwdin's method, and our own script averages over energy, so counts and shares are approximate.", "A shell's centre is the mean energy of the middle 80% of its filled states, over all its element's atoms, and its marks are the means around their 10% and 90% points. Its count includes its share of the bonds, so a formally empty shell has one too.", "Energies are from the Fermi level, and states are counted down to −17 eV. A shell may have gaps between its marks, so its centre is a mean and needn't be a level. Weight in a distant band can pull a mark far out, and the centre too.", "Densities of states are of both spins, and are converged to about 5%, except beside narrow peaks and in dips. Those at the Fermi level are averaged over about 0.1 eV, so beside a steep edge they take in its tail.", "The rest of the states lies in shells that aren't named, such as most elements' outer s, or in no orbital, as between the atoms. Most metals' empty p shells aren't projected on, so their neighbours' counts and shares take in part of that weight.", "The d shell of Y is wide enough to take in part of the neighbours' states, so its weight in the filled states and at the Fermi level can be too high."], "values": {"filled_shells": {"Y 4d": {"electrons_per_atom": 2.3, "centre_eV": -1.37, "lower_mark_eV": -2.7, "upper_mark_eV": -0.2}, "Zr 4d": {"electrons_per_atom": 3.1, "centre_eV": -1.37, "lower_mark_eV": -2.6, "upper_mark_eV": -0.3}}, "states_at_the_fermi_level_per_eV_per_atom": 1.58, "mean_states_per_eV_per_atom_in_ranges_from_the_fermi_level": {"−1.5 to 0 eV": 1.2, "−0.3 to 0 eV": 1.39, "0 to 0.3 eV": 1.53, "0 to 1.5 eV": 1.41}, "shares_at_the_fermi_level_percent": {"Zr 4d": 76, "Y 4d": 9, "the rest": 14}, "states_at_the_fermi_level_per_eV_per_atom_of_its_element": {"Y 4d": 1.33, "Zr 4d": 1.36}}, "structure": {"cell": {"a": 9.768, "c": 4.556}, "sites": [["Y", "2a", 0, 0, 0], ["Zr", "8h", 0.3279, 0.3279, 0], ["Zr", "8i", 0.3371, 0, 0]], "relaxed_in": "r²SCAN", "starting_structure": "a calculated one from the Alexandria database"}, "ground_state": {"method": "r²SCAN", "program": "our DFT code", "energy_above_hull_meV_per_atom": 113, "magnetic_order": "none"}, "notes_on_the_results": {"notes": ["Within 1.5 eV of the Fermi level the density of states, per eV and atom and averaged over about 0.1 eV, is highest (1.65) at the upper end of that range. Within 1.5 eV of the Fermi level it is lowest (0.97) at −0.60 eV."]}, "run_times": {"this_property": ["Our DFT code, r²SCAN single point with density of states (9 atoms, 9×9×9 k-mesh, 16×16×16 k-mesh for the density of states): 32 s on 16 vCPUs (AMD EPYC)."]}}